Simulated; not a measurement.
{"formula": "CaPdIn4", "space_group": "Cmcm", "property": "surface energy and work function", "of": {"face": "(0 1 0)", "terminations": ["2 In, with In at 1.10 Å beneath it as cut", "In, with Ca at 1.04 Å beneath it as cut"]}, "method": {"name": "r²SCAN on a slab", "program": "dft", "known_error": "In our r²SCAN tests, work functions were 0.2 eV too low on average and up to 0.7 (37 faces of 16 crystals), and five elements' mean surface energies within 21% of measurement; compounds' are untested."}, "notes": ["The surface stress is rough: in our test on one face of a metal, it went from 0.8 to 1.9 N/m with the mesh and the thickness.", "The cut breaks 17.7 Ca–In (3.23 to 3.63 Å) and 17.7 In–In (3.08 to 3.13 Å) bonds per nm², for the two new faces together.", "The slab's two sides differ, so its energy and stress are their means, and any pair of numbers is in the order of the terminations.", "The slab is bare and stoichiometric. A learned potential (PET-OMat) chose its cut and starting positions, from which r²SCAN relaxed it, with its middle held. A reconstruction may have been missed, and no other thickness was tried."], "values": {"mean_surface_energy_J_per_m2": 0.83, "work_function_eV": [4.12, 3.92], "mean_tensile_surface_stress_averaged_over_directions_N_per_m": 0.6, "outer_atoms_move_out_from_slab_middle_A": [{"In": -0.14}, {"In": -0.01}]}, "structure": {"cell": {"a": 4.491, "b": 16.724, "c": 7.55}, "sites": [["Ca", "4c", 0, 0.3724, 0.25], ["Pd", "4c", 0, 0.7263, 0.25], ["In", "4a", 0, 0, 0], ["In", "4c", 0, 0.5655, 0.25], ["In", "8f", 0, 0.183, 0.0495]], "relaxed_in": "r²SCAN", "starting_structure": "a calculated one from the Materials Project", "slab": {"atoms": 24, "thickness_A": 16.7, "surface_cell": {"a": 4.49, "b": 7.55, "gamma": 90.0}}}, "ground_state": {"method": "r²SCAN", "program": "dft", "energy_above_hull_meV_per_atom": 11, "magnetic_order": "none"}, "notes_on_the_results": {"notes": ["Another cut of this face gives 0.81 J/m²."]}, "run_times": {"this_property": ["The learned potential PET-OMat, first guess at the structure, which DFT may not use (12 atoms): 12 s on 4 vCPUs (AMD EPYC).", "The learned potential PET-OMat, screening and relaxations of candidate slabs, 3 runs (at most 112 atoms): from 36 s (1 face) to 4.7 min (14 faces) on 16 vCPUs, summing to 6.1 min.", "r²SCAN relaxation in a fixed cell, 4 runs (cell with vacuum, 5 steps): from 44 s (24 atoms, 45 k-points) to 2.1 min (48 atoms, 20 k-points) on 16 vCPUs (AMD EPYC), summing to 4.9 min.", "r²SCAN single point, 8 runs: from 30 s (12 atoms, 832 k-points) to 1.8 min (48 atoms, 35 k-points, cell with vacuum) on 16 vCPUs (AMD EPYC), summing to 9.4 min.", "Together these used 5.4 vCPU-hours.", "These runs were for 4 cuts of its faces together."]}}